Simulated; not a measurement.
{"formula": "Cs2CuCl4", "space_group": "Pnma", "property": "the elastic constants, and the bulk, shear and Young's moduli, in a hybrid", "method": {"name": "small strains in a hybrid, starting from the crystal as relaxed in r²SCANh", "program": "dft", "run_in": "r²SCANh", "as_run": ["The DFT code strained the relaxed crystal in r²SCANh. Its stresses aren't corrected for its coarse k-mesh, since we make no such correction for a magnetic insulator."], "in_general": "The crystal is strained slightly along each independent direction, in the hybrid that relaxed it and its own magnetic order. Each cell's atoms are relaxed on a coarse k-mesh, and r²SCAN's change of stress on a fine one corrects for that, except in a magnetic or correlated insulator, or where a strain nearly closes r²SCAN's gap. The moduli are Hill's means at 0 K. The DFT code relaxes the crystal and each strained cell's atoms, and gives the stresses. Our own scripts combine them and fit the constants."}, "notes": ["The DFT code strained the relaxed crystal in r²SCANh. Its stresses aren't corrected for its coarse k-mesh, since we make no such correction for a magnetic insulator."], "caution": "Some of these results are doubtful; see the notes after them.", "structure": {"cell": {"a": 9.832, "b": 7.632, "c": 12.358}, "sites": [["Cs", "4c", 0.0096, 0.25, 0.1724], ["Cs", "4c", 0.1328, 0.25, 0.6038], ["Cu", "4c", 0.2311, 0.25, 0.9177], ["Cl", "4c", 0.0068, 0.25, 0.8781], ["Cl", "4c", 0.3471, 0.25, 0.0749], ["Cl", "8d", 0.2096, 0.0145, 0.358]], "relaxed_in": "r²SCANh", "starting_structure": "a measured one from the Crystallography Open Database"}, "values": {"bulk_modulus_in_GPa": 14, "shear_modulus_in_GPa": 5, "Young's_modulus_in_GPa": 12}, "notes_on_the_results": {"notes": ["Elastic constants in GPa (atoms relaxed under strains of about 1%, x along a and y in the plane of a and b): C₁₁ = 23.2, C₁₂ = 6.9, C₁₃ = 11.0, C₂₂ = 24.3, C₂₃ = 8.6, C₃₃ = 24.1, C₄₄ = 1.5, C₅₅ = 6.2, C₆₆ = 4.2.", "A polycrystal, by Hill's mean: bulk modulus 13.8 GPa, shear modulus 4.5 GPa, Young's modulus 12.3 GPa, Poisson's ratio 0.35. The crystal is so anisotropic that the mean is only a rough guide, since Reuss's and Voigt's bounds put the shear modulus between 3.7 and 5.4 GPa."]}, "run_times": {"this_calculation": ["r²SCANh relaxation in a fixed cell for the elastic constants, 7 runs (28 atoms, 12 k-points, spin-polarised): from 91 s to 2.0 min (both of those: 4 steps) on 32 vCPUs, summing to 12 min."]}}